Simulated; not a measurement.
{"formula": "Sc2CrTeO8", "space_group": "Cmmm", "property": "infrared spectrum", "method": {"name": "r²SCAN, from the harmonic vibrations at Γ and the Born charges, with those charges from Berry phases, and with the electronic permittivity in HSE06", "program": "dft", "known_error": "In our tests of r²SCAN on 200 measured infrared and Raman lines of 41 crystals, half of the frequencies were within 1.6% and nine in ten within 7%, soft ones worst, but no intensity was compared with a measurement; none of those tests was on a magnet."}, "notes": ["In our tests HSE06's electronic permittivity was 5% below the measured one in MnO, and 7 to 25% below PBEsol+U's in four oxides.", "By symmetry, the optical modes are 5Ag + 3B1g + 4B2g + 3B3g, seen in Raman spectra alone; 6B1u + 6B2u + 5B3u, seen in infrared spectra alone; and Au, seen in neither.", "Only a few kinds of bond are examined in naming a mode's motion, so it may also stretch others.", "The lines are at their harmonic, transverse frequencies. Stability away from Γ wasn't calculated. Intensities are areas, averaged over directions and for a mole of the formula as it's written. A relative one has the largest as 100, and is null where symmetry forbids the line. Brackets give the direction of the field that is absorbed. Only the main shares of the kinetic energy are given.", "The values leave out spin–orbit coupling.", "The remaining notes are on the crystal's structure and ground state.", "r²SCAN can choose the wrong magnetic order, or give one to a crystal that really has none."], "caution": "Some of these results are doubtful; see the notes after them.", "values": {"infrared_active_lines": 17, "strongest_line_cm-1": 461, "its_intensity_km_per_mol": 3211, "total_intensity_km_per_mol": 16406, "highest_polar_longitudinal_frequency_cm-1": 869, "lines": [{"frequency_cm-1": 122, "symmetry": "B1g", "relative_intensity": null, "raman_active": true, "kinetic_energy": "O 100%"}, {"frequency_cm-1": 166, "symmetry": "B2g", "relative_intensity": null, "raman_active": true, "kinetic_energy": "Sc 75%, O 25%"}, {"frequency_cm-1": 188, "symmetry": "B2u (∥ b)", "relative_intensity": 0, "raman_active": false, "kinetic_energy": "Cr 52%, Te 43%"}, {"frequency_cm-1": 195, "symmetry": "B1u (∥ c)", "relative_intensity": 4, "raman_active": false, "kinetic_energy": "Sc 47%, Te 26%, Cr 17%"}, {"frequency_cm-1": 201, "symmetry": "B3g", "relative_intensity": null, "raman_active": true, "kinetic_energy": "Sc 97%"}, {"frequency_cm-1": 251, "symmetry": "B2u (∥ b)", "relative_intensity": 46, "raman_active": false, "kinetic_energy": "O 54%, Sc 46%"}, {"frequency_cm-1": 265, "symmetry": "B2u (∥ b)", "relative_intensity": 0, "raman_active": false, "kinetic_energy": "O 96%"}, {"frequency_cm-1": 270, "symmetry": "B3u (∥ a)", "relative_intensity": 68, "raman_active": false, "kinetic_energy": "Sc 44%, O 27%, Cr 16%"}, {"frequency_cm-1": 277, "symmetry": "B3u (∥ a)", "relative_intensity": 38, "raman_active": false, "kinetic_energy": "O 40%, Te 34%, Cr 20%"}, {"frequency_cm-1": 281, "symmetry": "B1g", "relative_intensity": null, "raman_active": true, "kinetic_energy": "O 100%"}, {"frequency_cm-1": 302, "symmetry": "B2g", "relative_intensity": null, "raman_active": true, "kinetic_energy": "O 82%, Sc 18%"}, {"frequency_cm-1": 327, "symmetry": "B3g", "relative_intensity": null, "raman_active": true, "kinetic_energy": "O 97%", "motion": "stretches Cr–O"}, {"frequency_cm-1": 328, "symmetry": "B2u (∥ b)", "relative_intensity": 0, "raman_active": false, "kinetic_energy": "O 35%, Sc 30%, Cr 20%"}, {"frequency_cm-1": 334, "symmetry": "B1u (∥ c)", "relative_intensity": 94, "raman_active": false, "kinetic_energy": "O 46%, Cr 41%", "motion": "stretches Cr–O"}, {"frequency_cm-1": 335, "symmetry": "Au", "relative_intensity": null, "raman_active": false, "kinetic_energy": "O 100%"}, {"frequency_cm-1": 388, "symmetry": "B1u (∥ c)", "relative_intensity": 49, "raman_active": false, "kinetic_energy": "O 39%, Te 31%, Cr 20%"}, {"frequency_cm-1": 402, "symmetry": "Ag", "relative_intensity": null, "raman_active": true, "kinetic_energy": "Sc 78%, O 22%"}, {"frequency_cm-1": 416, "symmetry": "B1g", "relative_intensity": null, "raman_active": true, "kinetic_energy": "O 100%"}, {"frequency_cm-1": 444, "symmetry": "B3u (∥ a)", "relative_intensity": 16, "raman_active": false, "kinetic_energy": "O 61%, Sc 19%"}, {"frequency_cm-1": 448, "symmetry": "B2g", "relative_intensity": null, "raman_active": true, "kinetic_energy": "O 99%"}, {"frequency_cm-1": 453, "symmetry": "B2u (∥ b)", "relative_intensity": 8, "raman_active": false, "kinetic_energy": "O 93%", "motion": "stretches Cr–O"}, {"frequency_cm-1": 461, "symmetry": "B3u (∥ a)", "relative_intensity": 100, "raman_active": false, "kinetic_energy": "O 48%, Cr 40%", "motion": "stretches Cr–O"}, {"frequency_cm-1": 472, "symmetry": "B1u (∥ c)", "relative_intensity": 5, "raman_active": false, "kinetic_energy": "O 87%"}, {"frequency_cm-1": 495, "symmetry": "B2g", "relative_intensity": null, "raman_active": true, "kinetic_energy": "O 94%"}, {"frequency_cm-1": 537, "symmetry": "Ag", "relative_intensity": null, "raman_active": true, "kinetic_energy": "O 83%, Sc 17%", "motion": "stretches Cr–O"}, {"frequency_cm-1": 542, "symmetry": "B3g", "relative_intensity": null, "raman_active": true, "kinetic_energy": "O 99%", "motion": "stretches Te–O"}, {"frequency_cm-1": 582, "symmetry": "B2u (∥ b)", "relative_intensity": 44, "raman_active": false, "kinetic_energy": "O 85%", "motion": "stretches Te–O"}, {"frequency_cm-1": 589, "symmetry": "B1u (∥ c)", "relative_intensity": 0, "raman_active": false, "kinetic_energy": "O 89%"}, {"frequency_cm-1": 653, "symmetry": "Ag", "relative_intensity": null, "raman_active": true, "kinetic_energy": "O 100%", "motion": "stretches Te–O"}, {"frequency_cm-1": 676, "symmetry": "B3u (∥ a)", "relative_intensity": 34, "raman_active": false, "kinetic_energy": "O 92%", "motion": "stretches Te–O"}, {"frequency_cm-1": 681, "symmetry": "Ag", "relative_intensity": null, "raman_active": true, "kinetic_energy": "O 96%", "motion": "stretches Cr–O"}, {"frequency_cm-1": 697, "symmetry": "B1u (∥ c)", "relative_intensity": 3, "raman_active": false, "kinetic_energy": "O 96%", "motion": "stretches Te–O"}, {"frequency_cm-1": 787, "symmetry": "Ag", "relative_intensity": null, "raman_active": true, "kinetic_energy": "O 100%", "motion": "stretches Te–O"}]}, "structure": {"cell": {"a": 6.495, "b": 6.762, "c": 6.156}, "sites": [["Sc", "4k", 0, 0, 0.2443], ["Cr", "2b", 0.5, 0, 0], ["Te", "2c", 0.5, 0, 0.5], ["O", "4g", 0.2166, 0, 0], ["O", "4h", 0.2075, 0, 0.5], ["O", "8n", 0, 0.316, 0.2559]], "relaxed_in": "r²SCAN", "starting_structure": "a calculated one from the Alexandria database"}, "ground_state": {"method": "r²SCAN", "program": "dft", "energy_above_hull_meV_per_atom": 76, "magnetic_order": "antiferromagnetic"}, "notes_on_the_results": {"notes": ["The second strongest line, at 334 cm⁻¹, is 94% as strong as the strongest, so a small error could make them change places.", "The Born charges, as means over directions and each element's atoms, are 4.63 for Sc, 4.97 for Cr, 5.63 for Te and −2.48 for O. A line's dipole needn't follow from the mean Born charges, since their principal values run from 2.88 to 6.80 for Cr, from 4.01 to 7.17 for Te and from −5.65 to −1.13 for O.", "The remaining notes are on the crystal's structure and ground state.", "Without a U, the gap in r²SCAN of a compound with moments on an open d shell can be several times too narrow."]}, "run_times": {"this_property": ["r²SCAN finite-difference Γ-point phonons with their ground state (24 atoms, 147 k-points, spin-polarised): 7.1 min on 16 vCPUs (AMD EPYC).", "r²SCAN single point with Berry-phase polarisation, 18 runs (24 atoms, 6×6×6 k-mesh, spin-polarised): 15 to 96 s each on 16 vCPUs (AMD EPYC), summing to 17 min.", "HSE06 single point (24 atoms, 32 k-points, spin-polarised): 32 s on 16 vCPUs (AMD EPYC).", "HSE06 DFPT permittivity and Born charges with their ground state (24 atoms, 32 k-points, further k-points of its own for the field's response, spin-polarised): 4.1 min on 32 vCPUs (AMD EPYC).", "Together these used 8.8 vCPU-hours."]}}